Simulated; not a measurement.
{"formula": "As2S5", "space_group": "Fdd2", "property": "surface energy and band edges", "of": {"face": "(1 1 1)", "terminations": ["S, with AsS at 0.47 Å beneath it as cut", "S, with S at 0.20 Å and S at 0.60 Å beneath it as cut"]}, "method": {"name": "r²SCAN+rVV10 on a slab", "program": "dft"}, "notes": ["The cut breaks 1.4 As–S (2.35 Å) bonds per nm², for the two new faces together.", "The slab's two sides differ, so its energy and stress are their means, and any pair of numbers is in the order of the terminations.", "The slab is bare and stoichiometric. A learned potential (PET-OMat) chose its cut.", "The remaining notes are on the crystal's structure and ground state.", "The gap in r²SCAN+rVV10 is typically 20 to 30% too narrow, by our tests."], "caution": "Some of these results are doubtful; see the notes after them.", "values": {"mean_surface_energy_J_per_m2": null, "ionisation_energy_eV": null, "electron_affinity_eV": null}, "structure": {"cell": {"a": 10.82, "b": 22.8, "c": 6.249}, "sites": [["As", "16b", 0.0808, 0.0623, 0], ["S", "8a", 0, 0, 0.2463], ["S", "16b", 0.0248, 0.1501, 0.1467], ["S", "16b", 0.0815, 0.4423, 0.2496]], "relaxed_in": "r²SCAN+rVV10", "starting_structure": "a calculated one from the Open Quantum Materials Database", "slab": {"atoms": 42, "thickness_A": 15.8, "surface_cell": {"a": 6.25, "b": 11.82, "gamma": 97.6}}}, "ground_state": {"method": "r²SCAN+rVV10", "program": "dft", "energy_above_hull_meV_per_atom": 65, "magnetic_order": "none"}, "notes_on_the_results": {"notes": ["As cut, the slab has an electric field inside, from a polar cut or from charge that passes between its sides, and it wasn't relaxed. Another termination of this face needn't have one. Such a field tilts a slab's levels, and makes its energy depend on its thickness. So its figures are unreliable, and none is given as a value."], "on_the_method": {"known_error": "None applies, since it gives no value."}}, "run_times": {"this_property": ["The learned potential PET-OMat, first guess at the structure, which DFT may not use (14 atoms): 14 s on 4 vCPUs (Intel Xeon).", "The learned potential PET-OMat, screening and relaxations of candidate slabs, 4 runs (at most 128 atoms): from 65 s (1 face) to 7.2 min (12 faces) on 16 vCPUs, summing to 14 min.", "r²SCAN+rVV10 single point, 14 runs: from 12 s (28 atoms, 8 k-points, cell with vacuum) to 4.2 min (84 atoms, 25 k-points, cell with vacuum) on 16 vCPUs (AMD EPYC), summing to 18 min.", "r²SCAN+rVV10 single point, 8 runs: from 8 s (14 atoms, 32 k-points) to 86 s (42 atoms, 8 k-points, cell with vacuum) on 4 vCPUs, summing to 4.8 min.", "r²SCAN+rVV10 relaxation in a fixed cell, 4 runs (6 k-points, cell with vacuum): from 51 s (28 atoms, 11 steps) to 94 s (28 atoms, 19 steps) on 16 vCPUs (AMD EPYC), summing to 4.5 min.", "r²SCAN+rVV10 relaxation in a fixed cell (42 atoms, 6 k-points, cell with vacuum, 9 steps): 2.9 min on 4 vCPUs (Intel Xeon 6975P-C).", "r²SCAN+rVV10 single point with band energies, 2 runs (42 atoms, 8 k-points, bands at 17 k-points, cell with vacuum): 52 to 53 s each on 16 vCPUs (AMD EPYC).", "r²SCAN+rVV10 single point with band energies, 2 runs (14 atoms, bands at 1 k-point): 17 s (32 k-points) and 30 s (20 k-points) on 4 vCPUs (AMD EPYC).", "HSE06 single point with band energies (14 atoms, 32 k-points, bands at 5 k-points): 32 s on 16 vCPUs (AMD EPYC).", "HSE06 single point, 2 runs (28 atoms, 4 k-points, cell with vacuum): 2.5 to 2.9 min each on 16 vCPUs (AMD EPYC).", "Together these used 12 vCPU-hours.", "These runs were for 7 cuts of its faces together."]}}